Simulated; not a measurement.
{"formula": "Y3FeZn", "space_group": "C2/m", "property": "orbital make-up of the electronic states", "method": {"name": "r²SCAN, with Löwdin's projections of the states", "program": "our DFT code", "known_error": "In our tests on 61 crystals, our DFT code and VASP agreed within 0.05 eV on a centre and 1 point on a share nine times in ten, but another choice of orbitals often changes a share by 10 to 60% of itself, and typically moves a centre by 0.1 eV, or by 0.3 for an early metal's d and 0.7 for a metal's p."}, "notes": ["Our DFT code projects the states on free atoms' orbitals, made orthogonal by Löwdin's method, and our own script averages over energy, so counts and shares are approximate.", "A shell's centre is the mean energy of the middle 80% of its filled states, over all its element's atoms, and its marks are the means around their 10% and 90% points. Its count includes its share of the bonds, so a formally empty shell has one too.", "In our tests against measurement (in arXiv:1505.05245 and arXiv:2007.11150), r²SCAN put the d states of Zn and Cd 1.6 to 3.2 eV too high.", "Energies are from the Fermi level, and states are counted down to −12 eV, or −17 for Y 4d and Zn 3d. A shell may have gaps between its marks, so its centre is a mean and needn't be a level. Weight in a distant band can pull a mark far out, and the centre too.", "Densities of states are of both spins, and are converged to about 5%, except beside narrow peaks and in dips. Those at the Fermi level are averaged over about 0.1 eV, so beside a steep edge they take in its tail.", "The rest of the states lies in shells that aren't named, such as most elements' outer s, or in no orbital, as between the atoms. Most metals' empty p shells aren't projected on, so their neighbours' counts and shares take in part of that weight.", "The d shell of Y is wide enough to take in part of the neighbours' states, so its weight in the filled states and at the Fermi level can be too high.", "The remaining notes are on the crystal's structure and ground state.", "r²SCAN puts the magnetic metals Cr, Fe and Co too low in energy beside many of their compounds, so one that has been made can seem unstable, most of all where that element is among its competing phases.", "r²SCAN can give a metal moments that are too large, or that the real one lacks, and can choose the wrong order."], "values": {"filled_shells": {"Y 4d": {"electrons_per_atom": 2.2, "centre_eV": -1.42, "lower_mark_eV": -3.6, "upper_mark_eV": -0.3}, "Fe 3d": {"electrons_per_atom": 6.8, "centre_eV": -2.47, "lower_mark_eV": -3.7, "upper_mark_eV": -0.8}, "Zn 3d": {"electrons_per_atom": 9.9, "centre_eV": -7.23, "lower_mark_eV": -7.4, "upper_mark_eV": -7.1}}, "states_at_the_fermi_level_per_eV_per_atom": 0.73, "mean_states_per_eV_per_atom_in_ranges_from_the_fermi_level": {"−1.5 to 0 eV": 0.91, "−0.3 to 0 eV": 0.64, "0 to 0.3 eV": 0.96, "0 to 1.5 eV": 1.13}, "shares_at_the_fermi_level_percent": {"Y 4d": 66, "Fe 3d": 13, "the rest": 21}, "states_at_the_fermi_level_per_eV_per_atom_of_its_element": {"Y 4d": 0.8, "Fe 3d": 0.47, "Zn 3d": 0.011}}, "structure": {"cell": {"a": 15.94, "b": 3.71, "c": 8.476, "beta": 87.76}, "sites": [["Y", "4i", 0.0667, 0, 0.194], ["Y", "4i", 0.2264, 0, 0.8164], ["Y", "4i", 0.4015, 0, 0.4421], ["Fe", "4i", 0.2204, 0, 0.4337], ["Zn", "4i", 0.4219, 0, 0.084]], "relaxed_in": "r²SCAN", "starting_structure": "a calculated one from the Alexandria database"}, "ground_state": {"method": "r²SCAN", "program": "our DFT code", "energy_above_hull_meV_per_atom": 92, "magnetic_order": "ferromagnetic"}, "notes_on_the_results": {"notes": ["Within 1.5 eV of the Fermi level the density of states, per eV and atom and averaged over about 0.1 eV, is highest (1.43) at +0.85 eV. Within 1.5 eV of the Fermi level it is lowest (0.60) at −0.15 eV."]}, "run_times": {"this_property": ["Our DFT code, r²SCAN single point with density of states (10 atoms, 500 k-points, 2,592-point k-mesh for the density of states, spin-polarised): 3.3 min on 16 vCPUs (AMD EPYC)."]}}